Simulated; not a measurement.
{"formula": "C14H13NOS", "space_group": "P2_1", "property": "refractive index and optical absorption", "method": {"name": "r²SCAN+rVV10 by independent particles, moved to HSE06's gap, without excitons, local fields, phonons or spin–orbit coupling", "program": "dft", "known_error": "In our tests on three crystals of molecules or rare-gas atoms the refractive index was 6 to 9% too high, partly because their relaxed cells are denser than the measured ones."}, "notes": ["Local fields, which are strong in a molecule or a molecular ion, would lower the index most along its bonds, and can halve the birefringence, though they hardly changed a carbonate's.", "The onsets rest on HSE06's gap, which is too narrow in such crystals, and leave out excitons, which lower a real edge and so take back much of that error, or reverse it. In our two tests, that gap lay 0.3 and 0.4 eV above the measured edge of absorption.", "Coordinates of k are in the reciprocal axes of the conventional cell.", "The remaining notes are on the crystal's structure and ground state.", "In a crystal of molecules, the gap in r²SCAN+rVV10 was typically 35 to 45% narrower than by G₀W₀ in our tests."], "structure": {"cell": {"a": 5.752, "b": 12.678, "c": 7.904, "beta": 91.78}, "sites": [["C", "2a", 0.0279, 0, 0.2018], ["C", "2a", 0.072, 0.151, 0.0083], ["C", "2a", 0.052, 0.4116, 0.7016], ["C", "2a", 0.1907, 0.7711, 0.6786], ["C", "2a", 0.2429, 0.0483, 0.2191], ["C", "2a", 0.2335, 0.8533, 0.7923], ["C", "2a", 0.2675, 0.1351, 0.1091], ["C", "2a", 0.3197, 0.2841, 0.6151], ["C", "2a", 0.3471, 0.7528, 0.552], ["C", "2a", 0.3455, 0.6675, 0.4206], ["C", "2a", 0.4328, 0.9149, 0.7806], ["C", "2a", 0.4107, 0.3971, 0.348], ["C", "2a", 0.458, 0.3172, 0.4637], ["C", "2a", 0.4932, 0.2103, 0.7134], ["H", "2a", 0.0373, 0.2128, 0.9169], ["H", "2a", 0.0749, 0.8809, 0.3923], ["H", "2a", 0.0367, 0.7226, 0.6894], ["H", "2a", 0.1128, 0.8685, 0.8921], ["H", "2a", 0.1659, 0.2386, 0.5724], ["H", "2a", 0.1735, 0.6489, 0.3656], ["H", "2a", 0.2549, 0.4448, 0.3563], ["H", "2a", 0.377, 0.0198, 0.3069], ["H", "2a", 0.4213, 0.1841, 0.1039], ["H", "2a", 0.4012, 0.1475, 0.7785], ["H", "2a", 0.4662, 0.8307, 0.1401], ["H", "2a", 0.4657, 0.977, 0.8723], ["H", "2a", 0.416, 0.5944, 0.4751], ["O", "2a", 0.3709, 0.7699, 0.1681], ["N", "2a", 0.2554, 0.3717, 0.722], ["S", "2a", 0.142, 0.5619, 0.9524]], "relaxed_in": "r²SCAN+rVV10", "starting_structure": "a measured one from the Crystallography Open Database"}, "values": {"refractive_index_at_long_wavelengths": 1.82, "electronic_permittivity": 3.32, "refractive_index_at_589_nm": 1.88, "refractive_index_at_589_nm_by_polarisation": {"at 19° from c": 1.8, "along b": 1.89, "at 18° from a": 1.96}, "birefringence_at_long_wavelengths": 0.137, "birefringence_at_589_nm": 0.166, "abbe_number": 17, "onset_of_direct_absorption_at_1_per_μm_eV": 3.99, "onset_above_band_gap_eV": 0.01, "onset_of_direct_absorption_at_10_per_μm_eV": 4.01, "direct_absorption_at_589_nm_per_μm": 0, "efficiency_of_an_ideal_solar_cell_0.5_μm_thick_by_direct_absorption_percent": 0.0}, "ground_state": {"method": "r²SCAN+rVV10", "program": "dft", "energy_above_hull_meV_per_atom": 205, "magnetic_order": "none"}, "notes_on_the_results": {"notes": ["Every transition is moved up by 0.80 eV, which makes the least direct gap 3.99 eV, as in HSE06. That is also its band gap, to within 0.02 eV.", "The transition across r²SCAN+rVV10's least direct gap, at the zone-boundary point k = (0.5, 0, 0), is weak: its Kane energy 2|p|²/m is 0.90 eV, as a mean over polarisations. That is summed over the 2 transitions within about 0.03 eV of the lowest. The first transition at that point whose mean Kane energy is 1 eV or more lies 0.83 eV higher. But absorption is strong just above that gap, so the transition across the least direct gap doesn't describe the edge.", "Some polarisation reaches 1 per μm at 3.99 eV, and at 4.12 eV all of them do, a spread of 0.13 eV. The first polarisation lies along b and the last at 45° from a, 90° apart.", "Up to 11 eV, the mean ε₂, smoothed by 0.1 eV, has peaks of 4.7 at 4.2 eV, 1.2 at 4.9 eV and 3.8 at 5.8 eV.", "The remaining notes are on the crystal's structure and ground state.", "Its volume ends 9% smaller than in the measured structure from which it began. The calculation leaves out thermal and zero-point expansion."]}, "run_times": {"this_property": ["HSE06 single point with band energies (60 atoms, 12 k-points, bands at 8 k-points): 1.8 min on 16 vCPUs (Intel Xeon).", "r²SCAN+rVV10 single point with independent-particle optics (60 atoms, 36 k-points, 18-point k-mesh for the optics, 228 bands, k·p interpolation between the k-points): 2.2 min on 16 vCPUs (Intel Xeon).", "r²SCAN+rVV10 single point with independent-particle optics (60 atoms, 36 k-points, 1 k-point for the optics, 83 empty bands): 45 s on 16 vCPUs (Intel Xeon).", "Together these used 75 vCPU-minutes."]}}